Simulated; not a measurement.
{"formula": "ZrNbIr6", "space_group": "P4/mmm", "property": "optical response and colour of a metal", "method": {"name": "r²SCAN", "program": "dft", "known_error": "In our tests on 21 metals, its reflectance near 633 nm missed the measured one by 4 percentage points in the median, but by 19 to 28 in copper, TiN and AuAl₂, and in an earlier test by 38 in VN."}, "notes": ["The spectrum is that of independent particles, without local fields or spin–orbit coupling. The free electrons' damping isn't calculated, but taken as 0.1 eV. The transitions between bands are smeared by 0.1 eV, and their lifetimes, which would smooth peaks and dips, are left out.", "A reflectance is a flat surface's at normal incidence, and the colour is that of its mirror reflection in daylight. They and ε are means over polarisations. The film is free-standing and has that mean ε, and the sunlight is AM1.5G. The sphere is far smaller than the wavelength, and a value for a range is a mean over photon energy. The dip is the lowest clear local minimum from 390 to 750 nm, and its place is only rough.", "The lowest plasmon is taken as the first energy at which ε₁ rises through zero with an ε₂ under 2, or under 5 if that zero is sharp. The strongest peak of energy loss can lie far higher. Over 8 eV ε₁ often grazes zero, so the plasmon can be many eV wide, and another zero could have counted. Its energy hasn't been tested against measurement."], "structure": {"cell": {"a": 5.558, "c": 3.92}, "sites": [["Zr", "1a", 0, 0, 0], ["Nb", "1c", 0.5, 0.5, 0], ["Ir", "2f", 0, 0.5, 0], ["Ir", "4k", 0.2552, 0.2552, 0.5]], "relaxed_in": "r²SCAN", "starting_structure": "a guess, made by putting other elements into another crystal's structure, and relaxing or resizing it with learned potentials"}, "values": {"unscreened_plasma_energy_of_free_electrons_eV": 5.73, "polarisation_of_plasmon_and_onset": "none, as they are those of the mean ε", "lowest_plasmon_eV": 13.55, "interband_onset_eV": null, "reflectance_percent": {"450 nm": 61, "550 nm": 58, "633 nm": 53, "650 nm": 52}, "permittivity_at_633_nm": {"ε1": 18, "ε2": 25}, "dip_in_reflectance": {"wavelength_nm": 730, "reflectance_percent": 50}, "interband_ε2": {"0.5 eV": 40, "0.75 eV": 27, "1 eV": 34, "1.25 eV": 37, "1.5 eV": 24, "2 eV": 26, "3 eV": 32, "5 eV": 13}, "colour_CIELAB": {"L*": 80, "a*": -2, "b*": -4, "C*": 4}, "sunlight_absorbed_by_an_opaque_piece_percent": 40, "daylight_through_a_10_nm_film_percent": 12, "width_of_hyperbolic_range_eV": 0.0, "absorption_of_a_small_sphere_in_water_um2_per_um3": {"400 to 700 nm": 6.5, "700 to 1350 nm": 4.3}, "mean_interband_ε2_from_800_to_2500_nm": 32}, "ground_state": {"method": "r²SCAN", "program": "dft", "energy_above_hull_meV_per_atom": 0, "magnetic_order": "none"}, "notes_on_the_results": {"notes": ["The free electrons' plasma energy is 5.73 eV (5.7 across c and 5.8 along c). The mean ε₁ first rises through zero at 0.89 eV, but with an ε₂ of 32 that is too damped to count as a plasmon. The lowest zero that is sharp, or has little loss, is the plasmon at 13.55 eV.", "Up to 8 eV, the mean ε₂ of the transitions between bands has local peaks of 44 at 1.2 eV and 38 at 2.6 eV. It is already over 1 at 0.3 eV, the lowest energy that is looked at, so no onset is given. A clear window, in which it stays under 1 just above the plasmon, is looked for only where the plasmon lies under 5 eV.", "Between 0.5 and 5 eV, a small sphere of it in water absorbs with its most prominent peak at 1.58 eV, where its cross-section for each volume is 6.3 μm² per μm³ and ε is 4.5 + 22i for the polarisation that absorbs most. By 5 eV that cross-section has risen further, to 36. The sphere's plasmon needs ε₁ near −3.5 and a small ε₂.", "From 2.98 eV to 3.26 eV, ε₁ is negative for one polarisation and positive for another, and that is the widest of several such stretches. But to count as hyperbolic it has to be larger in size than ε₂ in both, and no such range is 0.05 eV wide. Within that stretch it comes nearest at 3.22 eV, where ε is −0.94 + 30i across c and 1.2 + 34i along c."]}, "run_times": {"this_property": ["r²SCAN single point with independent-particle optics (8 atoms, 504 k-points, 252-point k-mesh for the optics, 144 bands, k·p interpolation between the k-points): 1.7 min on 4 vCPUs (AMD EPYC)."]}}